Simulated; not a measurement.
{"step": "AlH3I* → AlH3* + I*", "face": "η₂-CuAl(001)", "about": "Part of a network of reactions for the thermal atomic layer deposition of CuAl on itself. The slab was cut from the crystal at rev-vdW-DF2's lattice (a = 12.064, b = 4.085, c = 6.914 Å), and is 11.3 Å thick, with its lowest 70% of atoms held and Al and Cu outermost. That cell is monoclinic, with β = 124.9°. In rev-vdW-DF2 it had the lowest surface energy of 43 endings of 6 low-index faces that aren't polar, each in its smallest cell, at chemical potentials midway between those of the film's equilibria with its two neighbouring solids. In rev-vdW-DF2's tests of this slab with Cl, CO and an adatom, a finer k-mesh than the energies' moved an energy of adsorption by up to 0.02 eV (1.6%), a wider cell (where the site was the same) by 0.01 eV (1.1%), and more held layers by 0.05 eV (3.6%), where the percentages are of those energies' mean size. The film is taken to be this form of the crystal, though it may grow in another, or be amorphous.", "method": "Plane-wave PAW DFT in our DFT code. rev-vdW-DF2 made the structures and vibrations, from starts that learned potentials proposed, and r²SCAN+rVV10, optB88-vdW and RPBE are single points on those structures. optB88-vdW is close kin to rev-vdW-DF2, so their agreement shows little, and RPBE has no dispersion, so it binds large fragments too weakly. A star marks what is adsorbed. Each fragment is alone in its cell on a clean face, where a film that grows is crowded and rough. Energies are electronic, with no zero-point energy unless they say so. The slab is Al60Cu55, with its lowest 80 atoms held, in a cell of 1.23 nm² by 27.5 Å, with a dipole correction. Its k-mesh is 2×2 shifted for structures and 3×3 shifted for energies, which are extrapolated from a Gaussian smearing of 0.2 eV. Each energy had a search for lower electronic states. rev-vdW-DF2's also tested for a magnet, and the other methods have spin only where it found one. Wavenumbers are with the slab held still, so by the reduced mass the stretch of a bond to one of its atoms is too low, by up to about half where that atom is much the lighter. Reactants and products are each at their lowest found, and apart, from runs that aren't among those timed here. Atoms count as bonded within 1.22 times the sum of their covalent radii plus 0.1 Å, and hollows of different stacking aren't told apart.", "search": "The learned potential PET-MAD began 18 scans and 40 guesses with the bonds half made, and refined the lowest, which it also tried at 24 other places. Another learned potential climbed from 32 copies of the lowest tops. DFT tried 2 of the lowest paths, and a lower one may exist. Moves between sites and conformers are taken to be faster than the step. One calculator jumped between all these structures, which is the likely cause of any warning on its trajectory's energy.", "known_errors": ["Against 15 barriers of small molecules on Ru, Rh, Ir and NiAl, derived from measurements (three are those of functionals that match molecular beams, one of them RPBE), the mean absolute error was 0.41 eV (46% of the mean size) in rev-vdW-DF2, 0.50 (55%) in r²SCAN+rVV10, 0.35 (39%) in optB88-vdW and 0.16 (18%) in RPBE. On average rev-vdW-DF2 put the 7 from the gas 0.56 eV (77%) too low, the 5 splittings on the surface 0.29 eV (31%) too low and the 3 recombinations 0.28 eV (22%) too high. In rev-vdW-DF2, 29 differences between them of over 0.2 eV (0.87 on average) were 58% off, and 86% had the right sign. So rev-vdW-DF2 missed our pass mark (0.2 eV and 25%, with differences under 50% off and 85% right in sign). RPBE met it. Trends between faces are barely tested. No measured case had a halogen, a precursor or a large ligand, or was on Mo or a silicide.", "In all 26 whole reactions that were checked against tabulated enthalpies (of metal halides, carbonyls and RuO₄), all four methods put the way from the gaseous precursor to the film too far uphill, by a mean 1.6 to 1.9 eV a molecule (47% to 57% of the mean size). Their spread doesn't show this error, and how it's shared among the steps is unknown.", "A random 162 steps were searched again on PET-MAD alone, about three times as hard and from another seed. In rev-vdW-DF2 its top was over 0.1 eV lower (about 14% of a typical barrier) in 24, and that much higher in 11. Only 10 of the lower ones were converged saddles that lead to the products, and those were at most 0.5 eV lower.", "As a test of the program alone, VASP made r²SCAN+rVV10 single points on the same structures for 1099 steps of smaller fragments without spin. Its barriers differed from our DFT code's by a mean 0.004 eV (0.6% of their mean size), and by at most 0.03."], "outcome": "The top is a saddle that was converged on DFT's forces, with a negative curvature along its mode. DFT relaxations from its two sides gave the structures before and after it. Those could stop at 0.05 eV/Å, so either may be a shelf and no true minimum.", "top_above_the_reactants_eV": {"rev-vdW-DF2": 0.41, "r²SCAN+rVV10": 0.39, "optB88-vdW": 0.47, "RPBE": 0.65, "range": "0.26 eV, 54% of their mean size (0.08 eV without RPBE)"}, "reaction_energy_eV": {"rev-vdW-DF2": -0.01, "r²SCAN+rVV10": 0.13, "optB88-vdW": -0.03, "RPBE": 0.12, "range": "0.16 eV, of values near zero (0.16 eV without RPBE)", "signs": "too near zero to tell"}, "rates": {"about": "By transition-state theory, at kT/h over the highest in free energy of the top and the two sides, with no tunnelling, diffusion or count of equivalent paths. Where two fragments meet, a constant is per site, and is to be multiplied by both coverages. The adsorbate's atoms vibrate harmonically on a rigid slab, with imaginary modes and those under 50 cm⁻¹ raised to that, which understates the entropy of what is loosely bound.", "°C": [200, 300, 400], "forward": {"rev-vdW-DF2_zero_point_change_to_the_top_eV": -0.04, "rev-vdW-DF2_prefactor_over_the_top_at_300_°C_per_s": "1.7e+12", "log10_rate_constant_per_s": {"rev-vdW-DF2": [8.3, 9.0, 9.5], "r²SCAN+rVV10": [8.5, 9.1, 9.6], "optB88-vdW": [7.7, 8.5, 9.1], "RPBE": [5.7, 6.8, 7.7], "range": [2.8, 2.3, 1.9], "range_without_RPBE": [0.8, 0.6, 0.5]}}, "backward": {"rev-vdW-DF2_zero_point_change_to_the_top_eV": 0.0, "rev-vdW-DF2_prefactor_over_the_top_at_300_°C_per_s": "5.1e+11", "log10_rate_constant_per_s": {"rev-vdW-DF2": [7.3, 8.1, 8.6], "r²SCAN+rVV10": [8.9, 9.4, 9.7], "optB88-vdW": [6.5, 7.4, 8.0], "RPBE": [6.0, 7.0, 7.7], "range": [2.9, 2.4, 2.0], "range_without_RPBE": [2.4, 2.0, 1.7]}}}, "in_rev-vdW-DF2": {"apart": {"AlH3I*": "Al to 3 Al and 2 Cu; H to 1 Al (×3)", "AlH3*": "Al to 3 Al and 2 Cu; H to 1 Al (×2)", "I*": "I to 2 Al"}, "along_the_path": {"before": {"eV_against_the_top_on_the_structures_mesh": -0.35, "parting_Al1–I5_Å": 2.53, "bonded": "Al to 3 Al and 2 Cu; H to 1 Al (×3)"}, "top": {"eV_against_the_top_on_the_structures_mesh": 0.0, "parting_Al1–I5_Å": 3.85, "bonded": "Al to 3 Al and 2 Cu; H to 1 Al (×3); I to 1 Al and 1 Cu"}, "after": {"eV_against_the_top_on_the_structures_mesh": -0.3, "parting_Al1–I5_Å": 5.47, "bonded": "Al to 3 Al and 2 Cu; H to 1 Al (×3); I to 2 Al"}}, "at_the_top": {"bonds_to_the_slab_Å": {"Al1–Cu(s)": [2.49, 2.67], "Al1–Al(s)": [2.63, 2.64, 2.72], "H2–Al(s)": [1.88], "H3–Al(s)": [1.87], "H4–Al(s)": [1.79], "I5–Al(s)": [2.73], "I5–Cu(s)": [2.98]}, "own_bonds_Å": {"Al1–H2": 1.7, "Al1–H3": 1.71, "Al1–H4": 1.69}, "bader_charge_e": -1.12, "bader_charges_e": {"Al1": 1.96, "H2": -0.82, "H3": -0.82, "H4": -0.84, "I5": -0.59}, "work_function_eV": {"clean": 4.09, "with_it": 4.29}, "d_band_centre_of_the_bonded_atoms_when_clean_eV": -3.68, "largest_move_of_a_slab_atom_Å": 0.26, "wavenumbers_cm-1": "3i 33 96 190 237 241 528 555 601 816 910 1144 1358 1415 1458", "structure_Å": "Al1 0.00 0.00 1.29; H2 -1.24 1.09 1.70; H3 1.56 -0.55 1.76; H4 -0.83 -1.42 1.68; I5 1.22 3.45 2.46; Cu(s) 0.04 0.02 -1.20; Al(s) 2.29 -0.37 0.04; Al(s) -1.39 1.82 -0.03; Cu(s) 1.18 1.94 -0.11; Al(s) -1.22 -2.11 0.07; Al(s) 0.12 4.20 0.08"}}, "run_times": ["a search for a fragment's poses with the learned potential PET-MAD (120 atoms): 238 s on 16 vCPUs (Intel Xeon).", "a search for a step's saddles with the learned potential PET-MAD (120 atoms): 869 s on 16 vCPUs (Intel Xeon).", "rev-vdW-DF2 search for a saddle and its ends in our DFT code, with the learned potential PET-MAD choosing the steps, 2 runs (120 atoms): 468 to 1,188 s each on 16 vCPUs (AMD EPYC, Intel Xeon).", "rev-vdW-DF2 relaxation of a slab in our DFT code (115 atoms): 109 s on 16 vCPUs (Intel Xeon).", "rev-vdW-DF2 single point on a slab in our DFT code, with a search for lower electronic states, 3 runs (115 to 120 atoms): 61 to 696 s each on 16 vCPUs (AMD EPYC, Intel Xeon).", "r²SCAN+rVV10 single point on a slab in our DFT code, with a search for lower electronic states, 2 runs (115 to 120 atoms): 171 to 752 s each on 16 vCPUs (AMD EPYC, Intel Xeon).", "optB88-vdW single point on a slab in our DFT code, with a search for lower electronic states, 2 runs (115 to 120 atoms): 180 to 266 s each on 16 vCPUs (Intel Xeon).", "RPBE single point on a slab in our DFT code, with a search for lower electronic states, 2 runs (115 to 120 atoms): 43 to 48 s each on 16 vCPUs (AMD EPYC).", "searches for saddles and their ends with a learned potential, and not DFT (120 atoms): 22 s on one shared H100.", "rev-vdW-DF2 force constants of an adsorbate by finite differences in our DFT code (120 atoms): 1,735 s on 16 vCPUs (Intel Xeon)."]}